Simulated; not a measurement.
{"formula": "Zr4In2N", "space_group": "I4_1/amd", "property": "orbital make-up of the electronic states", "method": {"name": "r²SCAN, with Löwdin's projections of the states", "program": "our DFT code", "known_error": "In our tests on 61 crystals, our DFT code and VASP agreed within 0.05 eV on a centre and 1 point on a share nine times in ten, but another choice of orbitals often changes a share by 10 to 60% of itself, and typically moves a centre by 0.1 eV, or by 0.3 for an early metal's d and 0.7 for a metal's p."}, "notes": ["Our DFT code projects the states on free atoms' orbitals, made orthogonal by Löwdin's method, and our own script averages over energy, so counts and shares are approximate.", "A shell's centre is the mean energy of the middle 80% of its filled states, over all its element's atoms, and its marks are the means around their 10% and 90% points. Its count includes its share of the bonds, so a formally empty shell has one too.", "What a shell has below the lowest energy that is counted, as in the 2s bands of N, O and F, is left out, so its count can be short.", "Energies are from the Fermi level, and states are counted down to −12 eV, or −17 for In 5s. A shell may have gaps between its marks, so its centre is a mean and needn't be a level. Weight in a distant band can pull a mark far out, and the centre too.", "Densities of states are of both spins, and are converged to about 5%, except beside narrow peaks and in dips. Those at the Fermi level are averaged over about 0.1 eV, so beside a steep edge they take in its tail.", "The rest of the states lies in shells that aren't named, such as most elements' outer s, or in no orbital, as between the atoms. Most metals' empty p shells aren't projected on, so their neighbours' counts and shares take in part of that weight.", "These states are calculated without spin–orbit coupling, which would split In 5p."], "values": {"filled_shells": {"Zr 4d": {"electrons_per_atom": 2.9, "centre_eV": -1.98, "lower_mark_eV": -5.6, "upper_mark_eV": -0.3}, "In 5s": {"electrons_per_atom": 1.1, "centre_eV": -6.2, "lower_mark_eV": -7.6, "upper_mark_eV": -3.9}, "In 5p": {"electrons_per_atom": 2.3, "centre_eV": -2.4, "lower_mark_eV": -5.1, "upper_mark_eV": -0.9}, "N 2p": {"electrons_per_atom": 4.0, "centre_eV": -5.08, "lower_mark_eV": -6.2, "upper_mark_eV": -3.6}}, "states_at_the_fermi_level_per_eV_per_atom": 0.42, "mean_states_per_eV_per_atom_in_ranges_from_the_fermi_level": {"−1.5 to 0 eV": 0.65, "−0.3 to 0 eV": 0.76, "0 to 0.3 eV": 0.37, "0 to 1.5 eV": 0.71}, "shares_at_the_fermi_level_percent": {"Zr 4d": 84, "In 5p": 8, "N 2p": 1, "In 5s": 1, "the rest": 6}, "states_at_the_fermi_level_per_eV_per_atom_of_its_element": {"Zr 4d": 0.62, "In 5s": 0.008, "In 5p": 0.12, "N 2p": 0.038}}, "structure": {"origin_choice": 2, "cell": {"a": 4.411, "c": 28.132}, "sites": [["Zr", "8e", 0, 0.25, 0.1235], ["Zr", "8e", 0, 0.25, 0.792], ["In", "8e", 0, 0.25, 0.294], ["N", "4a", 0, 0.75, 0.125]], "relaxed_in": "r²SCAN", "starting_structure": "a calculated one, made by putting other elements into a structure from the Materials Project or the Crystallography Open Database and relaxing it with the learned potential PET-OMat"}, "ground_state": {"method": "r²SCAN", "program": "our DFT code", "energy_above_hull_meV_per_atom": 52, "magnetic_order": "none"}, "notes_on_the_results": {"notes": ["Within 1.5 eV of the Fermi level the density of states, per eV and atom and averaged over about 0.1 eV, is highest (1.18) at +1.15 eV. Within 1.5 eV of the Fermi level it is lowest (0.35) at −1.45 eV."]}, "run_times": {"this_property": ["Our DFT code, r²SCAN single point with density of states (14 atoms, 8×8×8 k-mesh, 15×15×15 k-mesh for the density of states): 56 s on 16 vCPUs (AMD EPYC)."]}}